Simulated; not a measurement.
{"formula": "SnRuSe", "space_group": "P2_1/c", "property": "plasma frequency and Fermi velocity", "method": {"name": "r²SCAN", "program": "The DFT code and BoltzTraP2 26.3.1", "known_error": "In our tests on 28 metals, its plasma frequencies missed the measured ones by 13% in the median and were mostly too high, most of all in the magnets Fe and FeSn, at 1.7 and 2.6 times the measured."}, "notes": ["BoltzTraP2 interpolated the bands from 1740 irreducible k-points. The sums over the Fermi surface are at 300 K, without spin–orbit coupling. The plasma frequency is Drude's, unscreened. All electrons are taken to have one mean free path λ, which isn't calculated. Correlations that make electrons heavier are left out."], "structure": {"cell": {"a": 6.462, "b": 6.33, "c": 6.465, "beta": 112.68}, "sites": [["Sn", "4e", 0.1309, 0.1391, 0.3768], ["Ru", "4e", 0.3006, 0.5077, 0.3126], ["Se", "4e", 0.3476, 0.6352, 0.6793]], "relaxed_in": "r²SCAN", "starting_structure": "a calculated one from the Alexandria database"}, "values": {"plasma_frequency_eV": 2.55, "rms_fermi_velocity_1e5_m_per_s": 2.7, "resistivity_times_mean_free_path_1e-16_ohm_m2": 22.8, "lowest_plasma_frequency_eV": 2.11, "highest_plasma_frequency_eV": 2.82, "resistivity_times_mean_free_path_along_best_axis_1e-16_ohm_m2": 19.1, "resistivity_times_mean_free_path_along_worst_axis_1e-16_ohm_m2": 32.1}, "ground_state": {"method": "r²SCAN", "program": "dft", "energy_above_hull_meV_per_atom": 88, "magnetic_order": "none"}, "notes_on_the_results": {"notes": ["The plasma frequency is 2.82 eV along b, 2.67 along a and 2.11 normal to the ab plane, with a root mean square of 2.55. On their own k-mesh, these sums have 0.69 states per eV and atom at the Fermi level.", "The resistivity times λ is 19.1 × 10⁻¹⁶ Ω m² along b, 20.8 at 5° from a and 32.1 at 5° from the normal to the ab plane, with a harmonic mean of 22.8."]}, "run_times": {"this_property": ["r²SCAN single point with band energies, 8 runs (12 atoms, 180 k-points): from 13 s (bands at 96 k-points) to 37 s (bands at 870 k-points) on 16 vCPUs (AMD EPYC), summing to 3.3 min.", "BoltzTraP2, band interpolation and Boltzmann transport, 4 runs (12 atoms, 5 bands): from 4 s (96 irreducible k-points) to 18 s (1,740 irreducible k-points) on 4 vCPUs (AMD EPYC), summing to 31 s.", "Together these used 54 vCPU-minutes."]}}